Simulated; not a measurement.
{"formula": "CeNi2F8", "space_group": "C2/m", "property": "magnetic ground state among collinear orders", "method": {"name": "r²SCAN+U (U = 1 eV on Ce and 2.4 eV on Ni)", "program": "dft", "known_error": "On oxides and halides with a U in our tests, it told rightly whether a magnet has a net moment or is an antiferromagnet in 158 of 184, missed measured ordered moments by 0.3 μB on average, and gave an order to 10 of 11 that really have none."}, "notes": ["The moments are spins alone, and a site's is that within a sphere whose radius is about 0.4 of its atom's shortest bond.", "A label such as F2 counts that element's sites, in the structure's order.", "In our tests on five chlorides and bromides, the gap in r²SCAN with a U was up to 1.5 eV too narrow. We have tested no fluoride, whose gap may be several eV too narrow."], "caution": "Some of these results are doubtful; see the notes after them.", "structure": {"cell": {"a": 6.299, "b": 9.621, "c": 3.897, "beta": 101.91}, "sites": [["Ce", "2a", 0, 0, 0], ["Ni", "4h", 0, 0.3402, 0.5], ["F", "4g", 0, 0.2334, 0], ["F", "4i", 0.3737, 0, 0.1794], ["F", "8j", 0.1937, 0.1262, 0.5775]], "relaxed_in": "r²SCAN+U (U = 1 eV on Ce and 2.4 eV on Ni)", "starting_structure": "a calculated one from the Alexandria database"}, "values": {"magnetic_order": "antiferromagnetic", "kind_of_order_is_decided_in_this_method": true, "net_moment_μB_per_formula_unit": 0.0, "site_moments_μB": {"Ni": [1.77, -1.77], "F2": [0.06, -0.06]}, "list_of_orders": [{"order": "the ground state's order (spins opposed in none of the Ni–Ni pairs at 3.07 Å, none at 3.60 Å and all at 3.90 Å)", "energy_meV_per_magnetic_atom": -1.4}, {"order": "spins opposed in none of the Ni–Ni pairs at 3.07 Å, half at 3.60 Å and all at 3.90 Å", "energy_meV_per_magnetic_atom": -1.3}, {"order": "spins opposed in none of the Ni–Ni pairs at 3.07 Å, all at 3.60 Å and all at 3.90 Å", "energy_meV_per_magnetic_atom": -1.2}, {"order": "spins opposed in all of the Ni–Ni pairs at 3.07 Å, all at 3.60 Å and all at 3.90 Å", "energy_meV_per_magnetic_atom": -0.7}, {"order": "parallel spins", "energy_meV_per_magnetic_atom": 0}]}, "ground_state": {"method": "r²SCAN+U", "program": "dft", "energy_above_hull_meV_per_atom": 221}, "notes_on_the_results": {"notes": ["By their coarse meshes of k-points, the list's energies can be several meV off.", "Spins are parallel out to 3.60 Å, and opposed in all of the Ni–Ni pairs at 3.90 Å and in all at 4.80 Å. The spins form alternating (001) layers, 3.8 Å apart.", "This is the lowest state found from 13 collinear starts. The list's distances and energies, per Ni, are from rougher runs with fewer k-points, on the structure relaxed from parallel spins. With the full k-points, and relaxed only where that promised a gain, this state lies 1.4 meV per Ni below parallel spins. Relaxing this order promised next to no gain, so its structure is the one to which the parallel start relaxed. The list leaves out further states, from −0.6 up."]}}